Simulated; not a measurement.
{"formula": "Cu2ZnGeS4", "space_group": "I-42m", "property": "elastic stiffness", "method": {"name": "r²SCAN, from the stresses under strains of about 1% with the atoms relaxed, at 0 K", "program": "dft", "known_error": "In our tests of r²SCAN on semiconductors and insulators without moments, the bulk modulus was typically 6% from the measured one (167 crystals), and the shear modulus 4%, mostly too high (57)."}, "notes": ["The constants are the independent ones, in Voigt's notation, with x along a and y in the plane of a and b.", "The first three moduli are a polycrystal's, as Hill's means of Reuss's and Voigt's bounds, and they give the sound speeds and the Debye temperature. The hydrostatic bulk modulus is a single crystal's, in the limit of zero pressure. The minimum conductivity is Cahill's estimate of what vibrations alone would carry in the same solid fully disordered, at high temperature, and isn't the crystal's.", "An elastically stable crystal can still have unstable vibrations.", "The remaining notes are on the crystal's structure and ground state.", "r²SCAN puts Cu's and Ag's filled d levels too high, so such a compound's gap is typically 0.6 to 1.1 eV too narrow, and can close."], "values": {"bulk_modulus_GPa": 83.4, "shear_modulus_GPa": 37.1, "young_modulus_GPa": 97.0, "poisson_ratio": 0.31, "elastically_stable": true, "elastic_constants_GPa": {"C11": 114, "C12": 69.1, "C13": 67.8, "C33": 114, "C44": 51.4, "C66": 51.5}, "density_g_per_cm3": 4.41, "hydrostatic_bulk_modulus_GPa": 83.4, "bulk_modulus_bounds_GPa": [83.4, 83.4], "shear_modulus_bounds_GPa": [34.3, 40.0], "universal_anisotropy_index": 0.84, "bulk_over_shear_modulus": 2.25, "young_moduli_along_x_y_z_GPa": [62.4, 62.4, 63.4], "linear_compressibilities_along_x_y_z_per_TPa": [3.95, 3.95, 4.09], "longitudinal_sound_speed_km_per_s": 5.49, "transverse_sound_speed_km_per_s": 2.9, "mean_sound_speed_km_per_s": 3.24, "debye_temperature_K": 365, "minimum_lattice_thermal_conductivity_W_per_m_K": 0.9}, "measured": ["Measured: Debye temperature 340 K (polycrystal, from elastic constants, from ultrasonic pulse-echo speeds of sound).", "Measured: density 4.354 g/cm³ (stannite, 300 K, X-ray)."], "structure": {"cell": {"a": 5.28, "c": 10.626}, "sites": [["Cu", "4d", 0, 0.5, 0.25], ["Zn", "2a", 0, 0, 0], ["Ge", "2b", 0, 0, 0.5], ["S", "8i", 0.2422, 0.2422, 0.373]], "relaxed_in": "r²SCAN", "starting_structure": "a calculated one from the Materials Project"}, "ground_state": {"method": "r²SCAN", "program": "dft", "energy_above_hull_meV_per_atom": 0, "magnetic_order": "none"}, "run_times": {"this_property": ["r²SCAN relaxation in a fixed cell for the elastic constants, 4 runs (8 atoms, 392 k-points): from 37 s (4 steps) to 57 s (5 steps) on 16 vCPUs, summing to 3.0 min."]}}